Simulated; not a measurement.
{"formula": "Nb2C", "space_group": "Pnma", "property": "electric field gradients and quadrupole couplings", "method": {"name": "r²SCAN", "program": "dft", "known_error": "In our tests on 74 crystals, 83 quadrupole couplings of various elements lay typically 10% from the measured ones, and within 25% four times in five, though small ones can be far off."}, "notes": ["The gradients are for atoms at rest. Vzz is the tensor's principal value of largest size. A coupling is the size of eQVzz/h, for the isotope's tabulated quadrupole moment Q (Stone, IAEA, INDC(NDS)-0833, 2021). A site's number counts its element's sites in the structure's order."], "caution": "Some of these results are doubtful; see the notes after them.", "values": {"sites": {"Nb1": {"Vzz_1e21_V_per_m2": -2.81, "asymmetry": 0.19, "Vzz_axis": "at 51° to its shortest bond (to C)", "isotope": "93Nb", "quadrupole_coupling_size_MHz": 21.7, "highest_NQR_line_MHz": 3.61}, "Nb2": {"Vzz_1e21_V_per_m2": -7.47, "asymmetry": 0.4, "Vzz_axis": "towards a neighbouring C", "isotope": "93Nb", "quadrupole_coupling_size_MHz": 57.8, "highest_NQR_line_MHz": 9.51}, "C": {"Vzz_1e21_V_per_m2": -0.38, "asymmetry": 0.81}}}, "structure": {"cell": {"a": 10.973, "b": 3.093, "c": 4.976}, "sites": [["Nb", "4c", 0.0461, 0.25, 0.246], ["Nb", "4c", 0.2033, 0.25, 0.7348], ["C", "4c", 0.3756, 0.25, 0.4902]], "relaxed_in": "r²SCAN", "starting_structure": "a calculated one from the Materials Project"}, "ground_state": {"method": "r²SCAN", "program": "dft", "energy_above_hull_meV_per_atom": 0, "magnetic_order": "none"}, "notes_on_the_results": {"notes": ["By Löwdin's projections, Nb1's d orbitals hold 4.04 electrons, and dxy + dx²−y² − (dxz + dyz)/2 − dz² is −0.04, with z along the axis of Vzz; Nb2's d orbitals hold 4.11 electrons, and dxy + dx²−y² − (dxz + dyz)/2 − dz² is +0.01, with z along the axis of Vzz. These counts move charge from anions to cations, so they compare only between sites with like neighbours, and to about 0.03 electron. A positive imbalance makes Vzz more positive, but uneven p orbitals, which aren't counted, often outweigh it.", "At C, a coarser mesh of k-points may change the gradient by up to a quarter, or by 0.04 × 10²¹ V/m² where it is small.", "Where the asymmetry is near 1, Vzz's sign and axis say little."]}, "run_times": {"this_property": ["r²SCAN single point with electric field gradients (12 atoms, 1,080 k-points): 9 s on 16 vCPUs (AMD EPYC).", "r²SCAN single point with electric field gradients (12 atoms, 480 k-points): 9 s on 4 vCPUs (AMD EPYC).", "r²SCAN single point (12 atoms, 480 k-points): 19 s on 4 vCPUs (AMD EPYC).", "Together these used 4.3 vCPU-minutes."]}}